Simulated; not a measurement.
{"formula": "Tl2Zr(AsO4)2", "space_group": "P-3", "property": "band gap", "method": {"name": "HSE06, without phonons or spin–orbit coupling, but for the values that name the coupling", "program": "dft", "known_error": "In our tests on 56 compounds of Tl, Pb or Bi, HSE06 without spin–orbit coupling missed the measured gap by 0.5 eV on average, and was usually too wide."}, "notes": ["HSE06's band edges were sought on its k-mesh, at points where the ground state's bands lie at or near their edges, and where its own levels pointed to a narrower gap. So a place that symmetry doesn't fix is usually taken from those bands, and is only rough.", "The change that spin–orbit coupling makes to the gap is from HSE06 made self-consistent with it.", "In our tests on 16 gaps under 4 eV, HSE06 with the coupling was 0.2 eV narrower than measured on average, and it can be 1 eV narrower in an ionic crystal.", "Coordinates of k are in the reciprocal axes of the conventional cell."], "values": {"band_gap_eV": 4.94, "gap_type": "indirect", "valence_top_at": "near k = (0.33, 0.31, 0.22)", "conduction_bottom_at": "M", "least_direct_gap_eV": 5.0, "least_direct_gap_at": "M", "band_gap_with_spin_orbit_eV": 4.78, "least_direct_gap_with_spin_orbit_eV": 4.85}, "structure": {"cell": {"a": 5.315, "c": 9.58}, "sites": [["Tl", "2d", "1/3", "2/3", 0.3582], ["Zr", "1a", 0, 0, 0], ["As", "2d", "1/3", "2/3", 0.8143], ["O", "2d", "1/3", "2/3", 0.64], ["O", "6g", 0.0604, 0.3449, 0.8728]], "relaxed_in": "r²SCAN", "starting_structure": "a calculated one, made by putting other elements into a structure from the Materials Project or the Crystallography Open Database and relaxing it with the learned potential PET-OMat"}, "ground_state": {"method": "r²SCAN", "program": "dft", "energy_above_hull_meV_per_atom": 18, "band_gap_eV": 4.13, "band_gap_with_spin_orbit_eV": 3.98, "magnetic_order": "none"}, "run_times": {"this_property": ["HSE06 single point with band energies, 2 runs (13 atoms, 32 k-points): 15 s (bands at 1 k-point) and 19 s (bands at 2 k-points) on 16 vCPUs (AMD EPYC).", "HSE06+SOC single point with band energies (13 atoms, 32 k-points, bands at 2 k-points): 2.4 min on 16 vCPUs (AMD EPYC).", "Together these used 47 vCPU-minutes."]}}